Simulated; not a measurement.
{"formula": "BaHgPuTe3", "space_group": "P2_1/m", "property": "relaxed structure and formation energy", "method": {"name": "r²SCAN+rVV10", "program": "dft", "known_error": "On compounds of Pa to Cm in our tests, with or without rVV10, it missed over 50 measured formation enthalpies by 0.07 to 0.08 eV per atom and 147 volumes by 2.2% on average."}, "notes": ["A learned potential took the relaxation's first steps, and DFT finished it. No distortion of lower symmetry was looked for, except any that an order of spins or orbitals brings, so the crystal may be unstable against one.", "The values with spin–orbit coupling rest on a further run, with no atom moved and the spins started along c. All the others leave it out. With Pa to Cm we haven't tested the coupling's effect on the formation energy against measurement, and it can differ much between functionals and between programs.", "The hull is built from a list of measured and predicted phases of these elements, in the same method. Most of those were relaxed by a learned potential and then loosely by DFT, which in a few left the potential's cell as it was.", "In our tests the cohesive energies of Th to Cm missed by up to 1 eV per atom.", "The density takes Pu's mass number as 244.", "The states at the Fermi level are averaged over about 0.1 eV.", "A label such as Te1 counts that element's sites, in the structure's order.", "Our list of phases has no other structure of this formula, so none was compared.", "A partly filled 5f shell has several states in r²SCAN, and a calculation can end in one that is up to 0.1 eV per atom above the lowest, with another gap and another ranking of the magnetic orders. In our tests, r²SCAN's volumes for metals with moments on plutonium ran from 6% too small to 10% too large.", "The moments on plutonium are the spins alone, without the orbital moment, which opposes the spin and is usually as large or larger. The real moments on plutonium, and their order, may be quite different, and in many such metals they vanish. With five 5f electrons plutonium's real moment is about 1 μB at most, and with six it is zero, so a larger spin here doesn't mean a larger real moment.", "Plutonium has no stable isotope, so this crystal is radioactive.", "r²SCAN+rVV10 can give a metal moments that are too large, or that the real one lacks, and can choose the wrong order."], "caution": "Some of these results are doubtful; see the notes after them.", "structure": {"cell": {"a": 9.038, "b": 4.567, "c": 10.317, "beta": 108.54}, "sites": [["Ba", "2e", 0.225, 0.25, 0.2519], ["Hg", "2e", 0.106, 0.25, 0.5496], ["Pu", "2e", 0.6855, 0.25, 0.1772], ["Te", "2e", 0.0859, 0.25, 0.8472], ["Te", "2e", 0.5608, 0.25, 0.8585], ["Te", "2e", 0.6552, 0.25, 0.4715]], "relaxed_in": "r²SCAN+rVV10", "before_relaxation": {"source": "a calculated one from the Alexandria database", "space_group": "P2_1/m", "cell": {"a": 9.083, "b": 4.588, "c": 10.347, "beta": 107.97}, "sites": [["Ba", "2e", 0.2208, 0.25, 0.2526], ["Hg", "2e", 0.109, 0.25, 0.5562], ["Pu", "2e", 0.6796, 0.25, 0.174], ["Te", "2e", 0.0927, 0.25, 0.8518], ["Te", "2e", 0.5606, 0.25, 0.8598], ["Te", "2e", 0.6509, 0.25, 0.4678]]}}, "values": {"formation_energy_eV_per_atom": -1.273, "energy_above_hull_meV_per_atom": 51, "cohesive_energy_eV_per_atom": 3.64, "band_gap_eV": 0.0, "states_at_fermi_level_per_eV_per_atom": 0.2, "unenhanced_sommerfeld_coefficient_mJ_per_K2_per_mol_of_atoms": 0.48, "density_g_per_cm3": 7.94, "volume_Å3_per_atom": 33.64, "magnetic_order": "antiferromagnetic", "kind_of_order_is_decided_in_this_method": false, "net_moment_μB_per_formula_unit": 0.0, "formation_energy_with_spin_orbit_eV_per_atom": -1.262, "band_gap_with_spin_orbit_eV": 0.0, "states_at_fermi_level_with_spin_orbit_per_eV_per_atom": 0.27, "dimensions_of_bonding": 3, "is_polar": false, "nearest_neighbours_Å": {"Hg–Hg": 2.95, "Pu–Te": 3.12, "Hg–Te": 3.13, "Ba–Te": 3.41}, "neighbours": {"Ba": "8 Te at 3.41 to 3.96 Å and 1 Hg at 3.56 Å", "Hg": "2 Hg at 2.95 Å, 3 Te (1 at 3.13 and 2 at 3.20 Å), 1 Ba at 3.56 Å and 2 Pu at 3.65 Å", "Pu": "6 Te (1 at 3.12, 3 at 3.13 and 2 at 3.14 Å) and 2 Hg at 3.65 Å [PuTe₆ octahedron, angles 81 to 110°]", "Te1": "1 Hg at 3.13 Å, 2 Pu at 3.14 Å and 3 Ba (2 at 3.51 and 1 at 3.96 Å)", "Te2": "3 Pu (1 at 3.12 and 2 at 3.13 Å) and 2 Ba at 3.41 Å", "Te3": "1 Pu at 3.13 Å, 2 Hg at 3.20 Å and 3 Ba (2 at 3.54 and 1 at 3.83 Å)"}, "lowest_mixture_of_other_formulas": [{"formula": "PuTe2", "space_group": "P4/nmm", "share_of_atoms": 0.5, "formation_energy_eV_per_atom": -1.239, "structure_is_from": "the Materials Project"}, {"formula": "BaTe", "space_group": "Fm-3m", "share_of_atoms": 0.333, "formation_energy_eV_per_atom": -2.114, "structure_is_from": "the Materials Project"}, {"formula": "Hg", "share_of_atoms": 0.167}], "energy_above_that_mixture_meV_per_atom": 51}, "notes_on_the_results": {"notes": ["Through its 8 Te, Ba shares faces with 2 Ba and 1 Pu, edges with 4 Ba, 1 Hg and 3 Pu, and corners with 7 Hg and 6 Pu. Through its 3 Te, Hg shares edges with 1 Ba and 2 Pu, and corners with 7 Ba and 2 Hg (Hg–Te–Hg 91°). Through its 6 Te, Pu shares a face with 1 Ba, edges with 3 Ba, 2 Hg and 4 Pu, and corners with 6 Ba.", "The formation energy is relative to bcc Ba, solid Hg, distorted δ-Pu (not its usual form, antiferromagnetic in r²SCAN+rVV10, unlike the real metal) and trigonal Te.", "The magnetic order is undecided, since the lowest states are too close to rank with confidence.", "It has no gap, as the valence and conduction bands overlap, by at least 0.34 eV. DFT can miss strong correlation in the 5f bands of plutonium, so the real states at the Fermi level may be quite different.", "With spin–orbit coupling it has no gap, as the valence and conduction bands overlap by at least 0.31 eV. Without it there is none, as they overlap by at least 0.34 eV. The two overlaps come from different k-points, so a change in them needn't all be the coupling's."]}, "run_times": {"relaxation_and_ground_state": ["The learned potential PET-OMat, first guess at the structure, which DFT may not use (12 atoms): 8 s on 4 vCPUs (AMD EPYC).", "r²SCAN+rVV10 single point (12 atoms, 30 k-points, spin-polarised): 5.8 min on 4 vCPUs (AMD EPYC).", "r²SCAN+rVV10 single point, 15 runs (spin-polarised): from 23 s (12 atoms, 84 k-points, light settings) to 4.7 min (24 atoms, 50 k-points, light settings) on 16 vCPUs, summing to 26 min.", "r²SCAN+rVV10 single point, 3 runs (spin-polarised): from 6.2 min (48 atoms, 72 k-points) to 38 min (24 atoms, 144 k-points) on 32 vCPUs, summing to 80 min.", "r²SCAN+rVV10 relaxation, 2 runs (spin-polarised): 4.3 min (12 atoms, 100 k-points, 9 steps) and 40 min (24 atoms, 144 k-points, 10 steps) on 16 vCPUs (AMD EPYC).", "r²SCAN+rVV10 relaxation (24 atoms, 120 k-points, spin-polarised, 4 steps): 39 min on 32 vCPUs (Intel Xeon).", "r²SCAN+rVV10 single point with band energies, 3 runs (24 atoms, 120 k-points, spin-polarised): from 5.0 min (bands at 34 k-points) to 12 min (bands at 20 k-points) on 16 vCPUs, summing to 26 min.", "r²SCAN+rVV10 single point with density of states (24 atoms, 30 k-points, 240-point k-mesh for the density of states, spin-polarised): 19 min on 16 vCPUs (Intel Xeon).", "r²SCAN+rVV10+SOC single point with density of states (24 atoms, 30 k-points, 240-point k-mesh for the density of states): 62 min on 16 vCPUs (Intel Xeon).", "r²SCAN+rVV10+SOC single point with band energies (24 atoms, 30 k-points, bands at 15 k-points): 32 min on 16 vCPUs (Intel Xeon).", "Together these used 119 vCPU-hours."]}}